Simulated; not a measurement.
{"formula": "Na2Co(AsO4)(CO3)", "space_group": "P2_1/m", "property": "refractive index and optical absorption", "method": {"name": "r²SCAN+U by independent particles, moved to HSE06's gap, without excitons, local fields, phonons or spin–orbit coupling", "program": "dft"}, "notes": ["The onsets share the error of HSE06's gap. In our tests on eight compounds of Cr, Fe, Co or Ni without moments, HSE06's gap was always wider than the measured one, by 0.5 to 2.3 eV, about as much as it lay above plain r²SCAN's.", "Coordinates of k are in the reciprocal axes of the conventional cell.", "The remaining notes are on the crystal's structure and ground state.", "In a compound of low-spin Fe, Co or Ni without moments, the gap in r²SCAN+U can be too wide as well as too narrow."], "caution": "Some of these results are doubtful; see the notes after them.", "values": {"refractive_index_at_long_wavelengths": 1.74, "electronic_permittivity": 3.01, "refractive_index_at_589_nm": 1.77, "refractive_index_at_589_nm_by_polarisation": {"along b": 1.73, "at 13° from a": 1.73, "at 10° from c": 1.86}, "birefringence_at_long_wavelengths": 0.128, "birefringence_at_589_nm": 0.138, "abbe_number": 26, "onset_of_direct_absorption_at_1_per_μm_eV": 4.4, "onset_above_band_gap_eV": 0.37, "onset_of_direct_absorption_at_10_per_μm_eV": 4.69, "direct_absorption_at_589_nm_per_μm": 0, "efficiency_of_an_ideal_solar_cell_0.5_μm_thick_by_direct_absorption_percent": 0.0}, "structure": {"cell": {"a": 5.174, "b": 6.442, "c": 8.911, "beta": 92.31}, "sites": [["Na", "4f", 0.2353, -0.0086, 0.2689], ["Co", "2e", 0.7901, 0.25, 0.1612], ["C", "2e", 0.7149, 0.25, 0.4175], ["As", "2e", 0.2864, 0.25, 0.9275], ["O", "2e", 0.1377, 0.25, 0.0917], ["O", "2e", 0.5326, 0.25, 0.311], ["O", "2e", 0.6138, 0.25, 0.9624], ["O", "2e", 0.6747, 0.25, 0.5532], ["O", "2e", 0.9424, 0.25, 0.3598], ["O", "4f", 0.2, 0.0465, 0.8176]], "relaxed_in": "r²SCAN+U (U = 2.3 eV on Co)", "starting_structure": "a calculated one from the Materials Project"}, "ground_state": {"method": "r²SCAN+U", "program": "dft", "energy_above_hull_meV_per_atom": 4, "magnetic_order": "none"}, "notes_on_the_results": {"notes": ["The shift to HSE06's gap, of 1.38 eV, is probably set by d or f levels. It would then be false for the other transitions, and this spectrum far from the real one.", "Every transition is moved up by 1.38 eV, which makes the least direct gap 4.11 eV, as in HSE06. The band gap in HSE06 is 4.04 eV, and without phonons nothing is absorbed between the two.", "The transition across r²SCAN+U's least direct gap, at the zone-boundary point k = (0.5, 0, 0), is weak: its Kane energy 2|p|²/m is 0.04 eV, as a mean over polarisations. That is summed over the 2 transitions within about 0.03 eV of the lowest. The first transition at that point whose mean Kane energy is 1 eV or more lies 1.26 eV higher.", "Some polarisation reaches 1 per μm at 4.13 eV, and at 4.69 eV all of them do, a spread of 0.55 eV. The first polarisation lies along b and the last at 7° from a, 90° apart. In between, the strongest absorption falls back to 0.80 per μm, at 4.26 eV.", "Up to 11 eV, the mean ε₂, smoothed by 0.1 eV, has 5 peaks, of which the lowest in energy and the most prominent are 4.5 at 5.4 eV, 2.4 at 6.8 eV, 2.0 at 8.9 eV and 2.6 at 9.5 eV.", "If this gap lies between the filled and the empty d levels of Co, HSE06 may overstate it, since in pyrite it sets such levels over 1 eV farther apart than GW does (Zhang and Jiang, 2021, Front. Chem. 9, 747972). The onsets would then be too high, and the index too low."], "on_the_method": {"known_error": "In our test on pyrite, in which so large a shift was set by d levels, this method put the edge of absorption over 1 eV too high."}}, "run_times": {"this_property": ["HSE06 single point with band energies (24 atoms, 36 k-points, bands at 6 k-points): 36 s on 16 vCPUs (Intel Xeon).", "r²SCAN+U single point with independent-particle optics (24 atoms, 120 k-points, 60-point k-mesh for the optics, 173 bands, k·p interpolation between the k-points): 2.5 min on 16 vCPUs (Intel Xeon).", "r²SCAN+U single point with independent-particle optics (24 atoms, 120 k-points, 1 k-point for the optics, 47 empty bands): 25 s on 16 vCPUs (Intel Xeon).", "Together these used 56 vCPU-minutes."]}}